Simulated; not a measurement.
{"formula": "HfTe2", "space_group": "P-3m1", "property": "sound speeds, the Debye temperature, and rough estimates of the thermal conductivity", "method": {"name": "Christoffel's equation for sound, starting from the crystal as relaxed in RPBE", "program": "dft", "in_general": "The elastic constants, from strained cells in the ground state's own method, give the speeds and the Debye temperature. Cahill's model gives the conductivity of a glass, and Slack's formula a rough one for the crystal, with no scattering calculated and the anharmonicity guessed from Poisson's ratio. In our test on 51 measured crystals, with r²SCAN's elastic constants, Slack's was typically off by a factor of 2.6, either way. The ground state's own program gives the stresses. Our own scripts fit the elastic constants to them, and apply the published formulas."}, "caution": "Some of these results are doubtful; see the notes after them.", "structure": {"cell": {"a": 4.044, "c": 9.075}, "sites": [["Hf", "1a", 0, 0, 0], ["Te", "2d", "1/3", "2/3", 0.1941]], "relaxed_in": "RPBE", "starting_structure": "a calculated one from the Materials Project"}, "values": {"longitudinal_sound_speed_of_a_polycrystal_in_km/s": null, "shear_sound_speed_of_a_polycrystal_in_km/s": null, "Debye_mean_of_the_sound_speeds_in_km/s": null, "highest_sound_speed_in_any_direction_in_km/s": null, "lowest_sound_speed_in_any_direction_in_km/s": null, "acoustic_impedance_of_a_polycrystal_in_MRayl": null, "Debye_temperature_from_the_elastic_constants_in_K": null, "least_lattice_thermal_conductivity_at_300_K_by_Cahill's_model_in_W/(m_K)": null, "lattice_thermal_conductivity_at_300_K_by_Slack's_formula_in_W/(m_K)": null}, "notes_on_the_results": {"notes": ["Sound, from the elastic constants by the DFT code's RPBE: there are no speeds to give.", "Elastic constants in GPa (atoms relaxed under strains of about 2%, x along a and y in the plane of a and b): C₁₁ = 49.9, C₁₂ = 8.7, C₁₃ = 0.3, C₃₃ = 1.1, C₄₄ = 0.1, C₁₄ = 0.0.", "Hill's mean would give a bulk modulus of 7.2 GPa and a shear modulus of 5.2 GPa. Those may be far off, and don't count as results, since the strain ε₄ costs too little to tell whether the crystal is mechanically stable.", "A strain moves atoms by up to 0.06 Å, so a constant may depend on the strain's size."], "on_the_method": {"caveats": ["Its layers, chains or molecules are all but unbound in this functional, so its volume probably depends on where the relaxation stopped."]}}, "run_times": {"this_calculation": ["RPBE relaxation in a fixed cell for the elastic constants, 5 runs (3 atoms, 2,592 k-points): from 15 s (3 steps) to 88 s (5 steps) on 16 vCPUs, summing to 4.1 min.", "RPBE single point for the elastic constants (3 atoms, 2,592 k-points): 11 s on 4 vCPUs (AMD EPYC).", "Together these used 66 vCPU-minutes."]}}